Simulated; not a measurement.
{"formula": "TlLa2CuSe4", "space_group": "Cmcm", "property": "electric field gradients and quadrupole couplings", "method": {"name": "r²SCAN+rVV10", "program": "dft", "known_error": "In our tests on 74 crystals, 83 quadrupole couplings of various elements lay typically 10% from the measured ones, and within 25% four times in five, though small ones can be far off."}, "notes": ["The gradients are for atoms at rest. Vzz is the tensor's principal value of largest size. A coupling is the size of eQVzz/h, for the isotope's tabulated quadrupole moment Q (Stone, IAEA, INDC(NDS)-0833, 2021). A site's number counts its element's sites in the structure's order.", "Spin–orbit coupling is left out, which can move the gradients at and beside Tl. In our tests it moved some heavy elements' by next to nothing, and Bi's in Bi₂Se₃ by over half.", "We haven't compared a gradient at Tl with measurement, so the known error doesn't cover it.", "The remaining notes are on the crystal's structure and ground state.", "r²SCAN+rVV10 puts Cu's and Ag's filled d levels too high, so such a compound's gap is typically 0.6 to 1.1 eV too narrow, and can close."], "caution": "Some of these results are doubtful; see the notes after them.", "structure": {"cell": {"a": 4.259, "b": 14.547, "c": 14.625}, "sites": [["Tl", "4c", 0, 0.1078, 0.25], ["La", "8f", 0, 0.365, 0.0626], ["Cu", "4c", 0, 0.8396, 0.25], ["Se", "4a", 0, 0, 0], ["Se", "4c", 0, 0.4333, 0.25], ["Se", "8f", 0, 0.2657, 0.6187]], "relaxed_in": "r²SCAN+rVV10", "starting_structure": "a calculated one from the Open Quantum Materials Database"}, "values": {"sites": {"Tl": {"Vzz_1e21_V_per_m2": 5.88, "asymmetry": 0.25}, "La": {"Vzz_1e21_V_per_m2": 0.93, "asymmetry": 0.26, "isotope": "139La", "quadrupole_coupling_size_MHz": 4.62, "highest_NQR_line_MHz": 0.982}, "Cu": {"Vzz_1e21_V_per_m2": -1.53, "asymmetry": 1.0, "isotope": "63Cu", "quadrupole_coupling_size_MHz": 8.16, "highest_NQR_line_MHz": 4.71}, "Se1": {"Vzz_1e21_V_per_m2": -1.13, "asymmetry": 0.09}, "Se2": {"Vzz_1e21_V_per_m2": -13.6, "asymmetry": 0.95}, "Se3": {"Vzz_1e21_V_per_m2": 6.36, "asymmetry": 0.7}}}, "ground_state": {"method": "r²SCAN+rVV10", "program": "dft", "energy_above_hull_meV_per_atom": 20, "magnetic_order": "none"}, "notes_on_the_results": {"notes": ["By Löwdin's projections, Cu's d orbitals hold 9.79 electrons, and dxy + dx²−y² − (dxz + dyz)/2 − dz² is −0.02, with z along the axis of Vzz. These counts move charge from anions to cations, so they compare only between sites with like neighbours, and to about 0.03 electron. A positive imbalance makes Vzz more positive, but uneven p orbitals, which aren't counted, often outweigh it.", "Where the asymmetry is near 1, Vzz's sign and axis say little."]}, "run_times": {"this_property": ["r²SCAN+rVV10 single point with electric field gradients (16 atoms, 80 k-points): 22 s on 4 vCPUs (AMD EPYC).", "r²SCAN+rVV10 single point (16 atoms, 80 k-points): 29 s on 4 vCPUs (AMD EPYC).", "Together these used 3.4 vCPU-minutes."]}}